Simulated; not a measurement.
{"subject": "A step of wet etching: the In–P bond of In(OH)₂(H₂O)–PH₂, attacked in water by HO₂⁻, as an oxidant, with 3 further water molecules", "context": "The cluster is a free molecule that stands for one site of InP, with no lattice to hold it. A metal starts with at most four neighbours here, fewer than it has in many solids, and so may react far more easily than its film. Its levels include its uptake of water, which is taken to be fast, so they aren't like for like with a nonmetal's. It can take up only the case's own few waters, which it shares with any second metal, so it may still have too few. The etchant is met in the SC-1 clean. Clusters and etchants are crossed systematically, so this needn't be a workable etch, and one step's rate isn't a film's etch rate.", "cluster_smiles": "[OH][In:1]([OH])(<-[OH2])[PH2:2]", "etchant_smiles": "[O-:3][OH:4]", "numbered_atoms": "1 is the centre, 2 leaves it, and 3 or an atom like it attacks, and parts from 4. Protons on N, O, S and halogens are free to move, so the names are of the starting forms.", "total_charge": -1, "method": {"search": "A learned potential (OrbMol-v2), with a correction for the solvent that we fitted to DFT, searched at random for the complexes, intermediates and saddles, with protons passing directly or by way of the other molecules. It kept only paths on which the named etchant breaks the named bond, though a water may bind the centre too, and which leave the cluster's other bonds whole. So an attack by another of the molecules, on another bond or on a capping group may be faster. Most of that search ran on a quicker network that we taught to copy the potential, which then refined the lowest. A second search tried more of the waters on each metal, and other ways of sharing them and their protons, at the minima and saddles of the likelier paths, and a third did so again at those that then seemed to decide the barrier. DFT converged those that seemed clearly lower, and ωB97M-V chose among them. B3LYP-D4 binds each of a metal's ligands about 10 kJ/mol more weakly than ωB97M-V. That, and its liking for H₃O⁺, were then allowed for in choosing those forms, the paths and the side wells. A further search sought only a 1,2-shift, in which the oxidant's O binds one end of the bond, and the other end moves on to it as the oxidant splits. All structures are closed shells, so no path by way of radicals, or of the solid's own electrons and holes, was searched.", "structures_and_vibrations": "B3LYP-D4 in PySCF, in a C-PCM continuum of water with SMD's radii (but at least 2 Å for metals), then converged the lowest candidates, followed each saddle downhill to both its ends by relaxations in short steps, and gave the vibrations, by differences of its forces. Its basis is def2-SVP on H to F, and def2-TZVP on heavier atoms without the main groups' f functions, with diffuse functions on N, chalcogens and halogens. Every structure, vibration and energy here is from DFT or beyond. ", "energies": "Final energies are single points by PySCF, in the def2-TZVPD basis with density fitting, in SMD's continuum of water at 25 °C, with SMD18's radii for Br and I and at least 2 Å for each metal. Elements past Kr have def2's scalar-relativistic core potentials, and there is no other relativity, no spin–orbit coupling and no counterpoise correction. The second continuum is C-PCM, with 1.2 times the van der Waals radii (1.32 Å for H, and at least 2.4 Å for metals) and no surface tensions. The values in a vacuum are on the same structures. There most ions with two or more negative charges don't bind their last electrons, which only the basis holds in. CCSD(T) is a composite estimate of its basis limit in a vacuum, with ωB97M-V's solvation energy added: Hartree–Fock in quadruple zeta, MP2's correlation extrapolated from triple and quadruple zeta (both by PySCF), and Psi4's DLPNO-CCSD(T) less its local MP2 in triple zeta, with its normal cut-offs, but for a tight one on pairs and looser ones on triples. The bases are jun-cc-pV(n+d)Z for H, B to F and Al to Cl, cc-pwCVnZ for the d block, and aug-cc-pwCVnZ less its highest diffuse shell for the heavier p block, with core potentials from Cu on. The d block's outer cores and the heavier p block's d shells are correlated, and other cores are frozen. On 14 small reactions of ours, the local approximation was 0.014 eV (0.6% of their mean size) from canonical CCSD(T) on average, and at most 0.04 eV (3%), and bound every complex a little too weakly.", "charges_and_bond_orders": "Charges, Wiberg's bond orders (both in intrinsic atomic orbitals) and frontier levels are ωB97M-V's in SMD. Atoms are numbered by their lines in that point's own structure, and angles are in degrees.", "free_energies": "A free energy adds to each method's energy the zero-point and thermal terms of a rigid rotor and harmonic oscillator, with Grimme's free-rotor entropy for soft modes, at 1 mol/L. Each state is the lowest arrangement that was found for it, with no symmetry number or entropy of conformers, so values are for one bond. Changes of conformer and of hydrogen bonds, the moves of protons away from an intermediate's centre or within the reactants' and products' complexes, and a metal's uptake of water are all taken to be fast.", "barriers_and_rates": "The barrier is the largest rise in free energy along the path, from the separate reactants, their complex, or any intermediate that is reached before that rise's top. B3LYP-D4, with estimated thermal terms, judges which minima off the path are so reached. But where such a minimum seemed deep enough to raise the barrier, and its way in lay within about 30 kJ/mol of that top, ωB97M-V at 25 °C settles it for all methods. Every method's barrier is along the path that is lowest by ωB97M-V, which needn't be its own lowest. Rates are Eyring's, with no tunnelling or recrossing. The continuum is that of pure water at 25 °C at every temperature, which is a rough stand-in for a hot or concentrated bath, and its own entropy is counted in the energy. Bringing molecules together costs a gas's entropy here, so a barrier from the separate reactants probably grows too fast with temperature, by roughly 15 kJ/mol in 100 K, and these rates give no reliable activation energy."}, "known_errors": "These calculations missed their check against measurements, in every method. On 31 measured rates of molecules in water, ωB97M-V's barriers are 13 kJ/mol (17%) off on average, which is over a hundredfold in rate. It orders 49 of 53 clearly different pairs of molecules' rates rightly, but its differences are about as far off as the measured ones are large. Against 19 etch rates of Si, Ge and their compounds, each taken as one site's barrier, it's 27 kJ/mol (30%) off, and orders only 16 of 21 clear pairs rightly, so it doesn't predict selectivities. Its 22 activation energies are 30 kJ/mol (51%) too low on average. No molecule tested an oxidation, fluoride's attack on Si, or any bond of Si or Ge but Si–O, and nothing tested HfO₂, ZrO₂, a low-k film or any III–V compound but AlN. For metals, ωB97M-V's barriers are 15 kJ/mol (29%) too low on average for eight exchanges on dissolved Al and Ga. Against nine etch rates of metals' oxides they are 44 (54%) too low, and order only 8 of 14 clear pairs rightly. In our oxidations by peroxides, ωB97M-V is on average 14 kJ/mol (about 12% of the barrier) above CCSD(T) at 100 highest saddles whose O–O is over 1.7 Å, by up to 49, but on average level with it at 292 shorter ones. So a barrier with a long O–O is probably too high, and its choice between two mechanisms with unlike O–O lengths is unreliable. The products' complex is the lowest oxidised form that was found, which may lie further steps beyond the last saddle. In our own tests, three new searches in place of the one, with an earlier and less thorough way of following them up, moved 102 barriers by 4 kJ/mol (6%) on average, 13 of them by over 10, and by at most 26. Converging and vibrating the structures again in a triple-zeta basis on every atom moved 21 smaller cases' barriers by 1.2 kJ/mol (1.4%) on average, and by at most 4. The forces leave out the grid's response. Adding it, on a finer grid, moved 34 structures' free energies by 0.3 kJ/mol on average (0.4% of a typical barrier), and by at most 3.", "separate_reactants": {"about": "The zero of every level is the cluster alone at 1 mol/L, and the etchant together with its waters at 1 mol/L, each in the continuum. Its metal has taken up no more water there, so the other levels include any that it then binds. The etchant's waters are arranged as in a further search, for forms with fewer hydrogen bonds, whose softer vibrations lower the free energy. ", "cluster": {"centre": "In2", "centre's_charge": 1.38, "centre's_neighbours": [{"atoms": "In2–P5", "group": "PH₂, which leaves", "length_ang": 2.504, "bond_order": 0.9, "charge": -0.27}, {"atoms": "In2–O1", "group": "OH", "length_ang": 2.073, "bond_order": 0.56, "charge": -1.01, "hydrogen_bonds_accepted": 0, "angle_from_the_leaving_atom": 126}, {"atoms": "In2–O3", "group": "OH", "length_ang": 2.071, "bond_order": 0.56, "charge": -1.01, "hydrogen_bonds_accepted": 0, "angle_from_the_leaving_atom": 129}, {"atoms": "In2–O4", "group": "OH₂", "length_ang": 2.327, "bond_order": 0.24, "charge": -0.73, "hydrogen_bonds_accepted": 0, "angle_from_the_leaving_atom": 102}], "highest_filled_eV": -9.118, "lowest_empty_eV": 0.24}, "etchant_with_its_waters": {"molecules": "HO₂⁻ + 3 H₂O", "highest_filled_eV": -8.871, "imaginary_modes_counted_as_real_per_cm": ["54i"]}}, "mechanism": "oxidation in several steps", "lowest_path_found": [{"point": "the reactants' complex", "molecules": "InH₅PO₃⁻ + H₂O₂ + 3 H₂O", "free_energy_at_25_C_kJ_per_mol": {"ωB97M-V": -22.9, "PBE0-D3(BJ)": -27.9, "r²SCAN-D4": -31.3, "LC-ωPBE-D3(BJ)": -19.8, "ωB97M-V in C-PCM": -47.0}, "energy_without_thermal_terms_by_ωB97M-V_kJ_per_mol": -113.8, "centre": "In2", "centre's_charge": 1.35, "centre's_neighbours": [{"atoms": "In2–P5", "group": "PH₂, which leaves", "length_ang": 2.517, "bond_order": 0.89, "charge": -0.28}, {"atoms": "In2–O1", "group": "OH", "length_ang": 2.13, "bond_order": 0.44, "charge": -0.9, "hydrogen_bonds_accepted": 2, "angle_from_the_leaving_atom": 118}, {"atoms": "In2–O3", "group": "OH", "length_ang": 2.122, "bond_order": 0.46, "charge": -0.91, "hydrogen_bonds_accepted": 2, "angle_from_the_leaving_atom": 118}, {"atoms": "In2–O4", "group": "OH", "length_ang": 2.103, "bond_order": 0.51, "charge": -0.96, "hydrogen_bonds_accepted": 1, "angle_from_the_leaving_atom": 120}]}, {"point": "saddle 1", "what": "Between the two ends of its descents, P5–O7 forms, O6–O7 breaks, H21 moves from O7 to O10 and H22 moves from O10 to O6.", "unstable_mode_per_cm": "521i", "that_mode_mostly_changes": ["O6–O7", "P5–O7"], "free_energy_at_25_C_kJ_per_mol": {"ωB97M-V": 92.5, "PBE0-D3(BJ)": 66.4, "r²SCAN-D4": 33.1, "LC-ωPBE-D3(BJ)": 111.7, "ωB97M-V in C-PCM": 73.0}, "energy_without_thermal_terms_by_ωB97M-V_kJ_per_mol": 24.0, "centre": "In2", "centre's_charge": 1.36, "centre's_neighbours": [{"atoms": "In2–P5", "group": "PH₂(O), which leaves", "length_ang": 2.54, "bond_order": 0.78, "charge": -0.1}, {"atoms": "In2–O1", "group": "OH", "length_ang": 2.111, "bond_order": 0.48, "charge": -0.97, "hydrogen_bonds_accepted": 1, "angle_from_the_leaving_atom": 107}, {"atoms": "In2–O3", "group": "OH", "length_ang": 2.111, "bond_order": 0.48, "charge": -0.96, "hydrogen_bonds_accepted": 1, "angle_from_the_leaving_atom": 115}, {"atoms": "In2–O4", "group": "OH", "length_ang": 2.089, "bond_order": 0.55, "charge": -1.01, "hydrogen_bonds_accepted": 0, "angle_from_the_leaving_atom": 123}], "other_changing_bonds": [{"atoms": "P5–O7", "length_ang": 2.295, "bond_order": 0.3}, {"atoms": "O6–O7", "length_ang": 1.74, "bond_order": 0.71}]}, {"point": "intermediate 1", "what": "an intermediate with the bond whole, and no new group other than water on the metal, after the oxidant has split", "molecules": "InH₅PO₄⁻ + 4 H₂O", "free_energy_at_25_C_kJ_per_mol": {"ωB97M-V": -335.5, "PBE0-D3(BJ)": -339.4, "r²SCAN-D4": -344.9, "LC-ωPBE-D3(BJ)": -347.0, "ωB97M-V in C-PCM": -348.4}, "energy_without_thermal_terms_by_ωB97M-V_kJ_per_mol": -430.9, "centre": "In2", "centre's_charge": 1.38, "centre's_neighbours": [{"atoms": "In2–P5", "group": "PH₂(O), which leaves", "length_ang": 2.56, "bond_order": 0.68, "charge": 0.85}, {"atoms": "In2–O1", "group": "OH", "length_ang": 2.103, "bond_order": 0.48, "charge": -0.92, "hydrogen_bonds_accepted": 2, "angle_from_the_leaving_atom": 108}, {"atoms": "In2–O3", "group": "OH", "length_ang": 2.1, "bond_order": 0.5, "charge": -0.97, "hydrogen_bonds_accepted": 1, "angle_from_the_leaving_atom": 109}, {"atoms": "In2–O4", "group": "OH", "length_ang": 2.075, "bond_order": 0.58, "charge": -1.0, "hydrogen_bonds_accepted": 0, "angle_from_the_leaving_atom": 121}]}, {"point": "saddle 2", "what": "Between the two ends of its descents, In2–O7 forms.", "unstable_mode_per_cm": "73i", "that_mode_mostly_changes": ["In2–O7"], "free_energy_at_25_C_kJ_per_mol": {"ωB97M-V": -330.3, "PBE0-D3(BJ)": -329.2, "r²SCAN-D4": -338.5, "LC-ωPBE-D3(BJ)": -340.4, "ωB97M-V in C-PCM": -347.4}, "energy_without_thermal_terms_by_ωB97M-V_kJ_per_mol": -419.9, "note": "By ωB97M-V, with the thermal terms, it lies under a neighbouring minimum, and so is no barrier from that side.", "centre": "In2", "centre's_charge": 1.34, "centre's_neighbours": [{"atoms": "In2–P5", "group": "PH₂(O), which leaves", "length_ang": 2.542, "bond_order": 0.69, "charge": 0.86}, {"atoms": "In2–O1", "group": "OH", "length_ang": 2.121, "bond_order": 0.48, "charge": -0.97, "hydrogen_bonds_accepted": 1, "angle_from_the_leaving_atom": 110}, {"atoms": "In2–O4", "group": "OH", "length_ang": 2.081, "bond_order": 0.57, "charge": -1.0, "hydrogen_bonds_accepted": 0, "angle_from_the_leaving_atom": 124}, {"atoms": "In2–O7", "group": "OH₂", "length_ang": 2.889, "bond_order": 0.08, "charge": -0.8, "hydrogen_bonds_accepted": 0, "angle_from_the_leaving_atom": 69}, {"atoms": "In2–O8", "group": "OH", "length_ang": 2.118, "bond_order": 0.45, "charge": -0.91, "hydrogen_bonds_accepted": 2, "angle_from_the_leaving_atom": 108}]}, {"point": "intermediate 2", "what": "an intermediate with the bond whole, after the oxidant has split", "molecules": "InH₇PO₅⁻ + 3 H₂O", "free_energy_at_25_C_kJ_per_mol": {"ωB97M-V": -328.2, "PBE0-D3(BJ)": -325.2, "r²SCAN-D4": -337.9, "LC-ωPBE-D3(BJ)": -337.6, "ωB97M-V in C-PCM": -342.1}, "energy_without_thermal_terms_by_ωB97M-V_kJ_per_mol": -421.8, "centre": "In2", "centre's_charge": 1.35, "centre's_neighbours": [{"atoms": "In2–P5", "group": "PH₂(O), which leaves", "length_ang": 2.579, "bond_order": 0.64, "charge": 0.82}, {"atoms": "In2–O1", "group": "OH", "length_ang": 2.112, "bond_order": 0.48, "charge": -0.97, "hydrogen_bonds_accepted": 1, "angle_from_the_leaving_atom": 111}, {"atoms": "In2–O3", "group": "OH", "length_ang": 2.159, "bond_order": 0.44, "charge": -0.99, "hydrogen_bonds_accepted": 1, "angle_from_the_leaving_atom": 100}, {"atoms": "In2–O4", "group": "OH", "length_ang": 2.088, "bond_order": 0.56, "charge": -1.01, "hydrogen_bonds_accepted": 0, "angle_from_the_leaving_atom": 125}, {"atoms": "In2–O7", "group": "OH₂", "length_ang": 2.433, "bond_order": 0.2, "charge": -0.76, "hydrogen_bonds_accepted": 0, "angle_from_the_leaving_atom": 89}]}, {"point": "saddle 3", "what": "Between the two ends of its descents, In2–P5 breaks and H19 moves from O6 to O7.", "unstable_mode_per_cm": "577i", "that_mode_mostly_changes": ["O6–H19", "O7–H19"], "free_energy_at_25_C_kJ_per_mol": {"ωB97M-V": -300.9, "PBE0-D3(BJ)": -291.7, "r²SCAN-D4": -314.1, "LC-ωPBE-D3(BJ)": -305.0, "ωB97M-V in C-PCM": -325.6}, "energy_without_thermal_terms_by_ωB97M-V_kJ_per_mol": -379.5, "centre": "In2", "centre's_charge": 1.41, "centre's_neighbours": [{"atoms": "In2–P5", "group": "PH₂(O), which leaves", "length_ang": 2.813, "bond_order": 0.41, "charge": 0.69}, {"atoms": "In2–O1", "group": "OH", "length_ang": 2.139, "bond_order": 0.45, "charge": -0.96, "hydrogen_bonds_accepted": 1, "angle_from_the_leaving_atom": 173}, {"atoms": "In2–O3", "group": "OH", "length_ang": 2.148, "bond_order": 0.43, "charge": -0.97, "hydrogen_bonds_accepted": 1, "angle_from_the_leaving_atom": 83}, {"atoms": "In2–O4", "group": "OH₂", "length_ang": 2.361, "bond_order": 0.23, "charge": -0.75, "hydrogen_bonds_accepted": 0, "angle_from_the_leaving_atom": 94}, {"atoms": "In2–O6", "group": "OH", "length_ang": 2.241, "bond_order": 0.34, "charge": -0.9, "hydrogen_bonds_accepted": 1, "angle_from_the_leaving_atom": 74}, {"atoms": "In2–O8", "group": "OH", "length_ang": 2.118, "bond_order": 0.5, "charge": -1.03, "hydrogen_bonds_accepted": 0, "angle_from_the_leaving_atom": 91}], "other_changing_bonds": [{"atoms": "O6–H19", "length_ang": 1.303, "bond_order": 0.35}, {"atoms": "O7–H19", "length_ang": 1.14, "bond_order": 0.5}]}, {"point": "the products' complex", "molecules": "InH₇PO₅⁻ + 3 H₂O", "free_energy_at_25_C_kJ_per_mol": {"ωB97M-V": -335.4, "PBE0-D3(BJ)": -316.9, "r²SCAN-D4": -332.6, "LC-ωPBE-D3(BJ)": -331.1, "ωB97M-V in C-PCM": -357.7}, "energy_without_thermal_terms_by_ωB97M-V_kJ_per_mol": -423.3, "centre": "In2", "centre's_charge": 1.53, "centre's_neighbours": [{"atoms": "In2–P5", "group": "PH₂(O), which leaves", "length_ang": 3.382, "bond_order": 0.06, "charge": 0.54}, {"atoms": "In2–O1", "group": "OH", "length_ang": 2.098, "bond_order": 0.5, "charge": -0.95, "hydrogen_bonds_accepted": 1}, {"atoms": "In2–O3", "group": "OH", "length_ang": 2.079, "bond_order": 0.56, "charge": -1.01, "hydrogen_bonds_accepted": 0}, {"atoms": "In2–O4", "group": "OH₂", "length_ang": 2.362, "bond_order": 0.24, "charge": -0.76, "hydrogen_bonds_accepted": 0}, {"atoms": "In2–O6", "group": "O(P)", "length_ang": 2.154, "bond_order": 0.43, "charge": -1.04, "hydrogen_bonds_accepted": 0}, {"atoms": "In2–O7", "group": "OH", "length_ang": 2.113, "bond_order": 0.46, "charge": -0.91, "hydrogen_bonds_accepted": 2}]}], "barrier": {"at_25_C_kJ_per_mol": {"ωB97M-V": 115.3, "PBE0-D3(BJ)": 94.3, "r²SCAN-D4": 64.4, "LC-ωPBE-D3(BJ)": 131.5, "ωB97M-V in C-PCM": 120.0}, "range_over_the_methods_kJ_per_mol": 67.1, "that_range_as_percent_of_ωB97M-V's_barrier": 58, "by_ωB97M-V_it_runs": "from the reactants' complex to saddle 1", "its_parts_by_ωB97M-V_kJ_per_mol": {"energy_in_a_vacuum": 145.6, "the_continuum": -7.8, "zero_point_energy": -14.1, "thermal_enthalpy": 4.9, "minus_T_times_entropy": -13.2}, "the_same_rise_by_the_structures'_B3LYP-D4_kJ_per_mol": 85.0}, "rates": [{"celsius": 25, "barrier_by_ωB97M-V_kJ_per_mol": 115.3, "log10_of_the_rate_per_second_with_1_mol_per_L_of_etchant": {"ωB97M-V": -7.4, "PBE0-D3(BJ)": -3.7, "r²SCAN-D4": 1.5, "LC-ωPBE-D3(BJ)": -10.2, "ωB97M-V in C-PCM": -8.2}}, {"celsius": 80, "barrier_by_ωB97M-V_kJ_per_mol": 113.2, "log10_of_the_rate_per_second_with_1_mol_per_L_of_etchant": {"ωB97M-V": -3.9, "PBE0-D3(BJ)": -0.8, "r²SCAN-D4": 3.7, "LC-ωPBE-D3(BJ)": -6.3, "ωB97M-V in C-PCM": -4.6}}], "other_minima": [{"point": "intermediate 3", "what": "an intermediate with the bond whole, and a new group other than water on the metal", "molecules": "InH₅PO₄⁻ + 4 H₂O", "free_energy_at_25_C_kJ_per_mol": {"ωB97M-V": -21.7, "PBE0-D3(BJ)": -25.4, "r²SCAN-D4": -30.8, "LC-ωPBE-D3(BJ)": -16.4, "ωB97M-V in C-PCM": -45.2}, "energy_without_thermal_terms_by_ωB97M-V_kJ_per_mol": -110.0, "centre": "In2", "centre's_charge": 1.33, "centre's_neighbours": [{"atoms": "In2–P5", "group": "PH₂, which leaves", "length_ang": 2.517, "bond_order": 0.9, "charge": -0.28}, {"atoms": "In2–O1", "group": "OH", "length_ang": 2.104, "bond_order": 0.5, "charge": -0.95, "hydrogen_bonds_accepted": 1, "angle_from_the_leaving_atom": 121}, {"atoms": "In2–O3", "group": "OH", "length_ang": 2.115, "bond_order": 0.47, "charge": -0.91, "hydrogen_bonds_accepted": 2, "angle_from_the_leaving_atom": 120}, {"atoms": "In2–O6", "group": "O(O)", "length_ang": 2.153, "bond_order": 0.42, "charge": -0.6, "hydrogen_bonds_accepted": 1, "angle_from_the_leaving_atom": 115}]}], "net_reaction": {"about": "That bond's reaction with the neutral reagent, between separate molecules in the continuum with no explicit water, each at 1 mol/L but for water, which is pure. The path's own products may differ from these, as by taking up water. Against eight measured equilibria, ωB97M-V's net reactions are 28 kJ/mol (109%) too favourable for the four in which HF replaces a borate's OH, and 6 (47%) off on average for the rest.", "smiles": "OO + [OH][In]([OH])(<-[OH2])[PH2] >> O + [OH][In]([OH])(<-[OH2])[O]P", "free_energy_at_25_C_kJ_per_mol": {"ωB97M-V": -296.6, "PBE0-D3(BJ)": -282.3, "r²SCAN-D4": -287.9, "LC-ωPBE-D3(BJ)": -300.1, "CCSD(T)": -305.8, "ωB97M-V in C-PCM": -290.0}, "energy_without_thermal_terms_by_ωB97M-V_kJ_per_mol": -312.1}, "other_saddles_or_held_points": {"about": "These are the structures' own B3LYP-D4 energies, with no thermal terms, above the reactants' complex. None is on the paths above.", "list": [{"between": ["intermediate 2", "an intermediate with the bond whole, after the oxidant has split"], "is_a_saddle": true, "energy_kJ_per_mol": -259.9, "changing_bonds_ang": ["O–H 1.25", "O–H 1.49", "O–H 1.05", "O–H 1.18"]}, {"between": ["the products' complex", "an intermediate with the bond whole, after the oxidant has split"], "is_a_saddle": true, "energy_kJ_per_mol": -259.0, "changing_bonds_ang": ["In–P 3.68"]}, {"between": ["intermediate 1", "an intermediate with the bond whole, and no new group other than water on the metal, after the oxidant has split"], "is_a_saddle": true, "energy_kJ_per_mol": -256.4, "changing_bonds_ang": ["O–H 1.47", "O–H 1.21", "O–H 1.06", "O–H 1.21"]}, {"between": ["the products' complex", "an intermediate with the bond whole, and no new group other than water on the metal, after the oxidant has split"], "is_a_saddle": true, "energy_kJ_per_mol": -251.1, "changing_bonds_ang": ["In–P 3.26"]}, {"between": ["the products' complex", "intermediate 1"], "is_a_saddle": true, "energy_kJ_per_mol": -243.4, "changing_bonds_ang": ["In–P 3.62"]}, {"between": ["intermediate 1", "an intermediate with the bond whole, after the oxidant has split"], "is_a_saddle": true, "energy_kJ_per_mol": -239.8, "changing_bonds_ang": ["In–O 2.21", "O–H 1.28", "O–H 1.15"]}, {"between": ["the reactants' complex", "intermediate 3"], "is_a_saddle": true, "energy_kJ_per_mol": 54.3, "changing_bonds_ang": ["In–O 2.71", "O–H 1.03", "O–H 1.55"]}, {"between": ["the reactants' complex", "an intermediate with the bond whole, and no new group other than water on the metal, after the oxidant has split"], "is_a_saddle": true, "energy_kJ_per_mol": 105.0, "changing_bonds_ang": ["P–O 2.33", "O–O 1.76"]}, {"between": ["the products' complex", "intermediate 3"], "is_a_saddle": true, "energy_kJ_per_mol": 117.2, "changing_bonds_ang": ["In–P 2.73", "P–O 2.40", "O–O 1.83"]}]}, "starts_in_the_search": 9939, "doubts": ["Some of these results are doubtful; see the notes after them."], "series": ["In(OH)₂(H₂O) bound to an element of group V, in which what changes is the group that leaves", "M(OH)₂(H₂O)–PH₂, in which what changes is the element M", "In(OH)₂(H₂O)–PH₂ with each etchant"], "structures_ang": {"the separate cluster": ["O -0.096 2.036 -0.997", "In -0.152 0.070 -0.342", "O -2.199 -0.235 -0.430", "O -0.206 0.541 1.936", "P 1.709 -1.598 -0.503", "H 0.818 2.290 -1.194", "H -2.398 -1.174 -0.298", "H -0.864 1.218 2.169", "H 0.638 0.872 2.288", "H 0.824 -2.685 -0.745", "H 1.926 -1.335 -1.884"], "the reactants' complex": ["O 0.699 -0.133 1.372", "In -1.301 0.253 0.752", "O -0.796 1.562 -0.840", "O -1.793 -1.439 -0.396", "P -2.916 1.093 2.491", "O 2.243 1.409 -0.037", "O 1.470 2.634 -0.008", "O 0.253 -2.146 -1.990", "O 1.058 0.489 -2.477", "O 1.836 -2.390 0.324", "H 0.781 -0.012 2.330", "H -1.531 2.142 -1.086", "H 1.704 0.796 0.572", "H -2.118 -2.150 0.177", "H -1.881 1.409 3.415", "H -3.138 -0.204 3.032", "H 0.575 2.335 -0.366", "H 0.588 -1.257 -2.249", "H -0.536 -1.936 -1.416", "H 1.742 0.674 -1.802", "H 0.259 0.879 -2.038", "H 1.447 -1.598 0.773", "H 1.355 -2.409 -0.534"], "saddle 1": ["O -2.442 0.103 0.740", "In -0.863 1.361 1.357", "O -0.140 0.257 3.004", "O -1.720 3.042 2.254", "P 0.746 1.517 -0.603", "O 2.330 -0.034 -3.971", "O 1.616 0.586 -2.511", "O 1.005 -1.850 1.882", "O -1.062 -2.088 0.027", "O -0.106 -1.508 -2.425", "H -3.067 -0.036 1.468", "H 0.481 0.793 3.521", "H 1.993 0.660 -4.561", "H -1.706 3.782 1.629", "H 1.935 1.845 0.091", "H 0.464 2.826 -1.062", "H -1.629 -1.312 0.301", "H 1.021 -2.570 2.529", "H 0.613 -1.063 2.370", "H -0.312 -2.072 0.668", "H 0.980 -0.181 -2.436", "H 0.309 -2.318 -2.757", "H -0.444 -1.740 -1.515"], "intermediate 1": ["O -1.433 -1.071 -0.802", "In 0.468 -0.576 -1.552", "O 1.674 -2.059 -0.681", "O 0.511 -0.930 -3.596", "P 1.115 1.705 -0.589", "O 1.287 1.714 0.938", "O -2.659 1.311 -0.247", "O -1.180 1.423 2.188", "O -1.062 -1.360 1.883", "O 1.718 -0.951 1.800", "H -1.845 -1.778 -1.322", "H 2.535 -2.087 -1.124", "H -2.210 1.479 0.609", "H 0.294 -0.113 -4.072", "H 0.192 2.691 -1.008", "H 2.286 2.167 -1.235", "H -2.288 0.436 -0.522", "H -0.291 1.600 1.802", "H 1.633 0.002 1.574", "H -1.247 -1.332 0.908", "H -1.223 0.438 2.197", "H 1.805 -1.399 0.915", "H -0.080 -1.310 1.935"], "saddle 2": ["O 1.250 -1.219 1.953", "In -0.310 -0.226 0.915", "O 3.293 -0.002 0.653", "O -2.001 -0.573 2.077", "P 0.470 2.093 0.225", "O 1.955 2.418 0.415", "O -2.477 1.282 -0.258", "O -0.360 -1.438 -0.822", "O -2.159 -0.366 -2.432", "O 2.190 -1.002 -1.763", "H -2.878 -0.995 -2.594", "H 2.614 -0.480 1.203", "H -3.070 0.842 0.370", "H -1.771 -1.205 2.775", "H -0.354 3.049 0.865", "H 0.065 2.283 -1.117", "H -2.496 0.717 -1.068", "H 2.921 0.908 0.577", "H 2.633 -0.659 -0.955", "H -1.490 -0.865 -1.872", "H -0.508 -2.365 -0.581", "H 1.268 -1.199 -1.462", "H 1.215 -0.996 2.896"], "intermediate 2": ["O -0.578 -1.761 0.738", "In 0.299 -0.880 -0.970", "O 2.239 -1.696 -0.489", "O 0.040 -1.770 -2.841", "P 0.774 1.622 -0.567", "O 1.079 1.935 0.912", "O -2.029 -0.307 -1.383", "O -2.828 1.287 0.640", "O -0.848 0.429 2.272", "O 2.812 -0.198 1.698", "H 0.072 -2.362 1.133", "H 2.865 -1.497 -1.201", "H -2.118 0.193 -2.209", "H 0.858 -2.235 -3.071", "H -0.280 2.438 -1.047", "H 1.824 2.083 -1.400", "H -2.374 0.297 -0.669", "H -2.154 1.009 1.319", "H 2.245 0.584 1.529", "H -0.732 -0.432 1.774", "H -3.687 1.037 1.012", "H 2.651 -0.776 0.901", "H -0.128 1.001 1.920"], "saddle 3": ["O 1.882 0.554 0.786", "In 0.160 -0.591 0.236", "O -1.250 1.015 0.456", "O 0.251 0.165 -1.999", "P -2.168 -2.122 -0.146", "O -0.380 -1.376 2.265", "O -2.375 -2.468 1.412", "O 1.366 -2.220 -0.378", "O -0.340 2.711 -1.368", "O 2.149 2.983 -0.158", "H -0.755 2.185 -0.619", "H 2.909 2.962 -0.758", "H 1.136 0.047 -2.379", "H 0.273 -2.039 2.539", "H -3.402 -1.571 -0.573", "H -2.285 -3.364 -0.823", "H 2.079 2.044 0.216", "H 0.812 -2.901 -0.785", "H -1.466 -2.013 1.930", "H 1.966 0.567 1.751", "H 0.549 2.945 -1.012", "H -1.203 1.337 1.368", "H 0.092 1.149 -1.962"], "the products' complex": ["O 1.097 0.183 -2.082", "In -0.626 0.056 -0.891", "O -2.211 -1.194 -1.389", "O 0.406 -1.929 -0.135", "P -2.815 2.615 -1.198", "O -1.426 1.919 -1.618", "O -0.485 0.642 1.135", "O 2.179 0.837 1.717", "O -0.531 -1.663 2.437", "O 2.908 -0.812 -0.481", "H 1.179 1.082 -2.434", "H -2.961 -0.639 -1.653", "H -1.057 1.404 1.310", "H 2.564 0.281 1.011", "H -3.769 1.541 -1.271", "H -2.810 2.547 0.238", "H 0.156 -2.024 0.817", "H 1.376 -1.756 -0.141", "H 1.207 0.816 1.530", "H 0.153 -1.648 3.123", "H 2.349 -0.365 -1.190", "H -0.575 -0.725 2.090", "H 3.691 -1.169 -0.923"], "intermediate 3": ["O 1.622 -0.777 -1.283", "In -0.322 -1.379 -0.749", "O -0.267 -0.946 1.320", "O -0.196 2.593 -0.518", "P -1.238 -3.590 -1.529", "O -1.372 0.349 -1.490", "O -2.708 0.388 -0.898", "O -1.716 1.320 1.519", "O 2.365 1.507 -0.243", "O 1.910 0.365 2.295", "H 1.759 -0.881 -2.236", "H -0.581 -1.705 1.834", "H -2.522 0.747 0.007", "H 0.748 2.338 -0.416", "H -0.693 -4.298 -0.422", "H -2.494 -3.373 -0.897", "H -0.605 1.800 -0.958", "H -1.192 0.473 1.546", "H -1.142 1.923 0.999", "H 2.137 0.640 -0.710", "H 3.186 1.825 -0.645", "H 2.197 0.837 1.486", "H 1.124 -0.154 1.985"]}, "notes_on_the_results": {"doubts": ["The structures' own method gives a barrier 30 kJ/mol lower, so ωB97M-V's own saddle may lie elsewhere."]}, "run_times": ["search by a learned potential (OrbMol-v2) plus a model of solvation, 7 runs (11 to 23 atoms): 74 to 3,868 s each on 16 vCPUs (AMD EPYC, Intel Xeon).", "convergence of saddles, with the descents to their ends, by B3LYP-D4 in C-PCM water, in PySCF, 13 runs (23 atoms): 282 to 1,057 s each on 8 vCPUs (AMD EPYC, Intel Xeon).", "relaxation of the lowest candidates by B3LYP-D4 in C-PCM water, in PySCF, 7 runs (23 atoms): 227 to 557 s each on 8 vCPUs (AMD EPYC, Intel Xeon).", "search by a learned potential (OrbMol-v2) plus a model of solvation (23 atoms): 324 s on 32 vCPUs (AMD EPYC).", "vibrations by B3LYP-D4 in C-PCM water, in PySCF, 13 runs (23 atoms): 447 to 774 s each on 16 vCPUs (AMD EPYC, Intel Xeon).", "def2-TZVPD single points in PySCF, in four functionals in SMD water, and in ωB97M-V also in C-PCM and a vacuum, 21 runs (3 to 23 atoms): 18 to 883 s each on 4 vCPUs (AMD EPYC, Intel Xeon).", "relaxation of the lowest candidates by B3LYP-D4 in C-PCM water, in PySCF, 6 runs (3 to 12 atoms): 17 to 173 s each on 4 vCPUs (AMD EPYC).", "vibrations by B3LYP-D4 in C-PCM water, in PySCF, 6 runs (3 to 12 atoms): 7 to 269 s each on 4 vCPUs (AMD EPYC).", "search by a learned potential (OrbMol-v2) plus a model of solvation, with no result as it stopped with an error: 42 s on 16 vCPUs (Intel Xeon).", "search by a learned potential (OrbMol-v2) plus a model of solvation, 2 runs (3 to 4 atoms): 10 to 60 s each on 4 vCPUs (AMD EPYC)."]}